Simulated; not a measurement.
{"formula": "NaTi2O2(AsO4)", "space_group": "C2/c", "property": "effective masses", "method": {"name": "r²SCAN without spin–orbit coupling or phonons, as the bare bands' conductivity masses, averaged over each edge's carriers at 300 K", "program": "The DFT code and BoltzTraP2 26.3.1"}, "notes": ["A carrier's mass is the harmonic mean over directions.", "The distance to the next band is the least at one k-point, among the states within 0.1 eV of the edge.", "Coordinates of k are in the reciprocal axes of the conventional cell.", "The remaining notes are on the crystal's structure and ground state.", "In a wide-gap oxide of Ti, V, Nb, Ta, Mo or W, the gap in r²SCAN is typically 0 to 15% below the measured edge of absorption, by our tests."], "caution": "Some of these results are doubtful; see the notes after them.", "structure": {"cell": {"a": 10.814, "b": 9.147, "c": 5.95, "beta": 108.23}, "sites": [["Na", "4e", 0, 0.1008, 0.25], ["Ti", "8f", 0.2191, 0.4027, 0.2238], ["As", "4e", 0, 0.7408, 0.25], ["O", "8f", 0.1002, 0.1273, 0.6674], ["O", "8f", 0.1283, 0.2473, 0.0968], ["O", "8f", 0.1802, 0.4605, 0.49]], "relaxed_in": "r²SCAN", "starting_structure": "a calculated one from the Alexandria database"}, "values": {"electron_mass_mₑ": 4.9, "electron_masses_by_direction_mₑ": {"at 7° from the normal to the ab plane": 2.7, "at 7° from a": 5.3, "along b": 16}, "electron_density_of_states_mass_mₑ": 9.8, "effective_density_of_conduction_states_at_300_K_per_cm3": 7.7e+20, "conduction_bottom_at": "near k = (0.62, 0, −0.2)", "distance_to_the_next_conduction_band_eV": 0.08, "hole_mass_mₑ": 2.6, "hole_masses_by_direction_mₑ": {"at 8° from [101]": 1.7, "along b": 2.6, "at 23° from c": 5.2}, "hole_density_of_states_mass_mₑ": 2.7, "effective_density_of_valence_states_at_300_K_per_cm3": 1.1e+20, "valence_top_at": "zone-boundary point k = (1, 0, 0)", "distance_to_the_next_valence_band_eV": 0.29}, "ground_state": {"method": "r²SCAN", "program": "dft", "energy_above_hull_meV_per_atom": 72, "magnetic_order": "none"}, "notes_on_the_results": {"on_the_method": {"known_error": "We have no test on bands as narrow as its electrons', whose masses depend strongly on the functional, and whose real carriers often hop as small polarons, while in our tests the holes' masses of nine semiconductors were 13% off HSE06's."}}, "run_times": {"this_property": ["r²SCAN single point with band energies, 6 runs (20 atoms, 36 k-points): from 4 s (bands at 56 k-points) to 34 s (bands at 320 k-points) on 16 vCPUs, summing to 95 s.", "r²SCAN single point with band energies (20 atoms, 36 k-points, bands at 1 k-point): 9 s on 4 vCPUs (Intel Xeon).", "BoltzTraP2, band interpolation and Boltzmann transport (20 atoms, 7 bands, 606 irreducible k-points): 32 s on 4 vCPUs (AMD EPYC).", "Together these used 28 vCPU-minutes."]}}